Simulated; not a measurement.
{"formula": "Na2IrN", "space_group": "P-3m1", "property": "relaxed structure and formation energy", "method": {"name": "r²SCAN", "program": "our DFT code", "known_error": "On compounds other than oxides and halides in our tests, it missed measured formation enthalpies by 0.06 eV per atom and volumes by 1.6% on average. Its competing phases and elements may have used any of our builds. Put on one zero, their energies agreed within 0.13 meV per atom in nine of ten, but about one magnetic run in fifty ended in another state."}, "notes": ["A learned potential took the relaxation's first steps, and DFT finished it. No distortion of lower symmetry was looked for, except any that an order of spins or orbitals brings, so the crystal may be unstable against one.", "The values with spin–orbit coupling rest on a further run, with no atom moved. All the others leave it out. In our tests on six compounds, our DFT code and VASP differed by 0.01 eV per atom on average in the coupling's effect on the formation energy.", "The hull is built from a list of measured and predicted phases of these elements, in the same method. Most of those were relaxed by a learned potential and then loosely by DFT, which in a few left the potential's cell as it was.", "In our tests the cohesive energies of 22 transition metals missed by 0.4 eV per atom on average, and a compound carries its elements' errors in proportion.", "The states at the Fermi level are averaged over about 0.1 eV.", "The formation energy is relative to bcc Na, fcc Ir and N₂ molecules.", "Our list of phases has no other structure of this formula, so none was compared."], "values": {"formation_energy_eV_per_atom": -0.202, "energy_above_hull_meV_per_atom": 0, "cohesive_energy_eV_per_atom": 3.72, "band_gap_eV": 0.0, "states_at_fermi_level_per_eV_per_atom": 0.18, "unenhanced_sommerfeld_coefficient_mJ_per_K2_per_mol_of_atoms": 0.42, "density_g_per_cm3": 5.96, "volume_Å3_per_atom": 17.58, "magnetic_order": "none", "formation_energy_with_spin_orbit_eV_per_atom": -0.189, "band_gap_with_spin_orbit_eV": 0.0, "states_at_fermi_level_with_spin_orbit_per_eV_per_atom": 0.18, "dimensions_of_bonding": 3, "is_polar": false, "nearest_neighbours_Å": {"Ir–N": 1.85, "Na–N": 2.77}, "neighbours": {"Na": "3 N at 2.77 Å, 3 Ir at 2.97 Å and 3 Na at 2.97 Å", "Ir": "2 N at 1.85 Å (180° apart) and 6 Na at 2.97 Å", "N": "2 Ir at 1.85 Å (180° apart) and 6 Na at 2.77 Å"}, "shortest_distances_of_other_pairs_Å": {"Ir–Ir": 3.71}, "lowest_mixture_of_other_formulas": [{"formula": "Na3IrN2", "space_group": "P2_1/c", "share_of_atoms": 0.75, "formation_energy_eV_per_atom": -0.089, "structure_is_from": "the Materials Project"}, {"formula": "Ir", "share_of_atoms": 0.125}, {"formula": "Na", "share_of_atoms": 0.125}], "energy_above_that_mixture_meV_per_atom": -135}, "structure": {"cell": {"a": 4.68, "c": 3.707}, "sites": [["Na", "2d", "1/3", "2/3", 0.3327], ["Ir", "1a", 0, 0, 0], ["N", "1b", 0, 0, 0.5]], "relaxed_in": "r²SCAN", "before_relaxation": {"source": "a calculated one from the Open Quantum Materials Database", "space_group": "P-3m1", "cell": {"a": 4.747, "c": 3.733}, "sites": [["Na", "2d", "1/3", "2/3", 0.3163], ["Ir", "1a", 0, 0, 0], ["N", "1b", 0, 0, 0.5]]}}, "notes_on_the_results": {"notes": ["Through its 3 N, Na shares edges with 3 Na, and corners with 9 Na (Na–N–Na 115 to 180°). That count leaves out Ir.", "The relaxed crystal is itself among the listed phases, one from Alexandria.", "No moments survive from a start with parallel spins."]}, "run_times": {"relaxation_and_ground_state": ["The learned potential PET-MAD, first guess at the structure, which DFT may not use (4 atoms): 9 s on 4 vCPUs (AMD EPYC).", "Our DFT code, r²SCAN single point, 3 runs (4 atoms): from 6 s (150 k-points, spin-polarised) to 14 s (576 k-points, spin-polarised, light settings) on 4 vCPUs (Intel Xeon), summing to 30 s.", "Our DFT code, r²SCAN relaxation (4 atoms, 640 k-points, 6 steps): 21 s on 4 vCPUs (Intel Xeon).", "Our DFT code, r²SCAN relaxation (4 atoms, 3,528 k-points, 6 steps): 24 s on 16 vCPUs (Intel Xeon).", "Our DFT code, r²SCAN single point with band energies (4 atoms, 825 k-points, bands at 346 k-points): 12 s on 4 vCPUs (Intel Xeon).", "Our DFT code, r²SCAN single point with density of states (4 atoms, 2,352 k-points): 17 s on 4 vCPUs (Intel Xeon).", "Our DFT code, r²SCAN+SOC single point with density of states (4 atoms, 2,352 k-points): 21 s on 16 vCPUs (Intel Xeon).", "Together these used 18 vCPU-minutes."]}}